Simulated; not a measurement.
{"fragment": "CHCHCHCHCHCH", "formula": "C6H6", "face": "Mo(110)", "about": "Part of a network of reactions for the thermal atomic layer deposition of Mo on itself. The slab was cut from the crystal at rev-vdW-DF2's lattice (a = 3.149 Å), and is 6.7 Å thick, with its lowest 50% of atoms held. In rev-vdW-DF2's tests of this slab with Cl, CO and an adatom, a finer k-mesh than the energies' moved an energy of adsorption by up to 0.03 eV (1.5%), a wider cell (where the site was the same) by 0.02 eV (0.8%), and more held layers by 0.02 eV (0.9%), where the percentages are of those energies' mean size. ", "method": "Plane-wave PAW DFT. rev-vdW-DF2 made the structures and vibrations, from starts that learned potentials proposed, and r²SCAN+rVV10, optB88-vdW and RPBE are single points on those structures. optB88-vdW is close kin to rev-vdW-DF2, so their agreement shows little, and RPBE has no dispersion, so it binds large fragments too weakly. A star marks what is adsorbed. Each fragment is alone in its cell on a clean face, where a film that grows is crowded and rough. Energies are electronic, with no zero-point energy unless they say so. The slab is Mo64, with its lowest 32 atoms held, in a cell of 1.12 nm² by 22.5 Å, with a dipole correction. Its k-mesh is 2×2 shifted for structures and 3×3 for energies, which are extrapolated from a Gaussian smearing of 0.2 eV. Each energy had a search for lower electronic states. rev-vdW-DF2's also tested for a magnet, and the other methods have spin only where it found one. Free molecules and solids were relaxed in rev-vdW-DF2 too, in cells and meshes of their own, and each method has one cutoff for them and the slab. Atoms count as bonded within 1.22 times the sum of their covalent radii plus 0.1 Å, and hollows of different stacking aren't told apart. Wavenumbers are with the slab held still, so by the reduced mass the stretch of a bond to one of its atoms is too low, by up to about half where that atom is much the lighter.", "search": "The learned potential PET-MAD relaxed 64 starts, which were made by docking it at random sites. It then tried 32 changes to the lowest. Another learned potential relaxed 96 more starts. DFT relaxed 3 of the proposed structures.", "known_errors": ["Against 9 binding energies of H, O and small molecules on Ru, Rh and Ir, derived from measurements, the mean absolute error was 0.33 eV (29% of the mean size) in rev-vdW-DF2, 0.49 (43%) in r²SCAN+rVV10, 0.33 (29%) in optB88-vdW and 0.29 (25%) in RPBE. In rev-vdW-DF2, all of them were too strong. RPBE's error is mostly that of NH₃ and two alkanes, which it binds too weakly or not at all. In rev-vdW-DF2, 7 differences between them of over 0.2 eV (0.61 on average) were 25% off, and 100% had the right sign. So rev-vdW-DF2 missed our pass mark (0.2 eV and 25%, with differences under 50% off and 85% right in sign). Trends between faces are barely tested. No measured case had a halogen, a precursor or a large ligand, or was on Mo or a compound.", "A random 75 early fragments were searched again, about three times as hard and from another seed. In rev-vdW-DF2 that found a state over 0.1 eV lower (3% of a mean formation energy) in 6 of them, by at most 0.8 eV. The larger ones among them had had about 50 to 65 starts on PET-MAD, where later ones have 112."], "first_starts_that_became_something_else_on_PET-MAD": {"C6H6*": 5, "CHCHCHCHCCH* + H*": 1, "cyclo[CH(CHCHCH)CHCH]*": 1, "cyclo[C(CH)CHCHCHCH]* + H*": 1, "others": 2}, "formation_energy_eV": {"reaction": "6 CH4(g) → CHCHCHCHCHCH* + 9 H2(g)", "rev-vdW-DF2": 3.66, "r²SCAN+rVV10": 4.14, "optB88-vdW": 3.86, "RPBE": 5.98, "range": "2.32 eV, 53% of their mean size (0.48 eV without RPBE)", "signs": "agree"}, "in_rev-vdW-DF2": {"bonded": "C to 3 Mo (×2); H to 1 Mo; C to 1 Mo; C to 2 Mo (×3)", "bonds_to_the_slab_Å": {"C1–Mo(s)": [2.17, 2.26, 2.31], "H2–Mo(s)": [2.08], "C3–Mo(s)": [2.29], "C5–Mo(s)": [2.42, 2.63], "C7–Mo(s)": [2.18, 2.58], "C9–Mo(s)": [2.39, 2.43], "C11–Mo(s)": [2.19, 2.21, 2.29]}, "own_bonds_Å": {"C1–H2": 1.15, "C1–C3": 1.43, "C3–C5": 1.44, "C5–C7": 1.47, "C7–C9": 1.48, "C9–C11": 1.48}, "bader_charge_e": -2.06, "bader_charges_e": {"C1": -0.64, "C3": -0.14, "C5": -0.18, "C7": -0.31, "C9": -0.22, "C11": -0.72}, "work_function_eV": {"clean": 4.84, "with_it": 4.21}, "d_band_centre_of_the_bonded_atoms_when_clean_eV": -0.21, "largest_move_of_a_slab_atom_Å": 0.17, "wavenumbers_cm-1": "173 191 257 274 293 315 356 400 419 449 481 487 610 626 671 689 775 805 864 953 972 1061 1087 1094 1157 1183 1225 1256 1347 1369 2504 2738 2827 2919 3014 3029", "poses_and_their_eV_above_it_on_the_structures_mesh": [["C to 3 Mo (×2); H to 1 Mo; C to 1 Mo; C to 2 Mo (×3)", 0.0], ["C to 3 Mo (×2); C to 2 Mo (×2); H to 1 Mo (×2); C to 1 Mo (×2)", 0.26], ["C to 3 Mo (×2); C to 2 Mo (×4); H to 1 Mo", 0.31]], "structure_Å": "C1 0.00 0.00 1.56; H2 -0.04 -1.04 2.03; C3 0.87 0.85 2.31; H4 1.55 0.42 3.05; C5 0.83 2.29 2.21; H6 1.60 2.82 2.78; C7 -0.40 3.04 1.93; H8 -1.36 2.53 2.19; C9 -0.40 4.52 1.96; H10 0.20 5.01 2.74; C11 -1.68 5.13 1.53; H12 -2.26 5.67 2.32; Mo(s) -0.20 -1.68 0.06; Mo(s) -1.27 0.85 0.02; Mo(s) 1.62 0.85 0.15; Mo(s) 0.68 3.41 0.08; Mo(s) -2.16 3.42 0.08; Mo(s) -0.27 5.97 0.06; Mo(s) -3.02 6.03 0.05"}, "run_times": ["a search for a fragment's poses with the learned potential PET-MAD (76 atoms): 205 s on 16 vCPUs (AMD EPYC).", "relaxations with a learned potential, and not DFT (76 atoms): 15 s on one shared H100.", "rev-vdW-DF2 relaxation of a slab, 4 runs (64 to 76 atoms): 29 to 85 s each on 16 vCPUs (AMD EPYC).", "rev-vdW-DF2 single point on a slab, with a search for lower electronic states, 3 runs (64 to 76 atoms): 19 to 288 s each on 16 vCPUs (AMD EPYC).", "r²SCAN+rVV10 single point on a slab, with a search for lower electronic states, 2 runs (64 to 76 atoms): 123 to 128 s each on 16 vCPUs (AMD EPYC).", "optB88-vdW single point on a slab, with a search for lower electronic states, 2 runs (64 to 76 atoms): 37 to 64 s each on 16 vCPUs (AMD EPYC).", "RPBE single point on a slab, with a search for lower electronic states, 2 runs (64 to 76 atoms): 32 to 33 s each on 16 vCPUs (AMD EPYC).", "rev-vdW-DF2 force constants of an adsorbate by finite differences in the DFT code, 2 runs (76 atoms): 424 to 444 s each on 16 vCPUs (AMD EPYC)."]}